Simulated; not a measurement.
{"formula": "Pt5TlP", "space_group": "P4/mmm", "property": "electric field gradients and quadrupole couplings", "method": {"name": "r²SCAN", "program": "dft", "known_error": "In our tests on 74 crystals, 83 quadrupole couplings of various elements lay typically 10% from the measured ones, and within 25% four times in five, though small ones can be far off."}, "notes": ["The gradients are for atoms at rest. Vzz is the tensor's principal value of largest size. A site's number counts its element's sites in the structure's order.", "Spin–orbit coupling is left out, which can move the gradients at and beside Pt and Tl. In our tests it moved some heavy elements' by next to nothing, and Bi's in Bi₂Se₃ by over half.", "We haven't compared a gradient at Tl with measurement, so the known error doesn't cover it."], "caution": "Some of these results are doubtful; see the notes after them.", "structure": {"cell": {"a": 3.971, "c": 7.153}, "sites": [["Pt", "1a", 0, 0, 0], ["Pt", "4i", 0, 0.5, 0.3032], ["Tl", "1c", 0.5, 0.5, 0], ["P", "1b", 0, 0, 0.5]], "relaxed_in": "r²SCAN", "starting_structure": "a calculated one from the Materials Project"}, "values": {"sites": {"Pt1": {"Vzz_1e21_V_per_m2": null}, "Pt2": {"Vzz_1e21_V_per_m2": null}, "Tl": {"Vzz_1e21_V_per_m2": 8.96, "asymmetry": 0.0}, "P": {"Vzz_1e21_V_per_m2": 0.62, "asymmetry": 0.0, "Vzz_axis": "along c"}}}, "ground_state": {"method": "r²SCAN", "program": "dft", "energy_above_hull_meV_per_atom": 0, "magnetic_order": "none"}, "notes_on_the_results": {"notes": ["In 10²¹ V/m², Vzz comes out as −5.29 (asymmetry 0.00) at Pt1 and +4.19 (asymmetry 0.82) at Pt2. That isn't given as a value, since it's what is left of large parts that cancel, on which our codes have disagreed.", "By Löwdin's projections, P's p orbital along the axis of Vzz holds 1.17 electrons, and the two across it 1.18 each on average. These counts move charge from anions to cations, so they compare only between sites with like neighbours, and to about 0.03 electron. In our tests an imbalance of under 0.2 electron followed the gradient poorly.", "At Tl, a coarser mesh of k-points may change the gradient by up to a quarter, or by 0.04 × 10²¹ V/m² where it is small.", "Where the asymmetry is near 1, Vzz's sign and axis say little."]}, "run_times": {"this_property": ["r²SCAN single point with electric field gradients (7 atoms, 3,584 k-points): 10 s on 16 vCPUs (AMD EPYC).", "r²SCAN single point with electric field gradients (7 atoms, 1,536 k-points): 17 s on 4 vCPUs (AMD EPYC).", "r²SCAN single point (7 atoms, 810 k-points): 15 s on 4 vCPUs (AMD EPYC).", "Together these used 4.8 vCPU-minutes."]}}